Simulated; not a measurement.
{"formula": "KCuPu2S4", "space_group": "Cmcm", "property": "band gap", "method": {"name": "HSE06, without phonons or spin–orbit coupling", "program": "dft", "known_error": "We have no test on such magnets, and in our tests on four magnetic dioxides of actinides HSE06 missed the measured gap by 0.3 eV on average."}, "notes": ["Whether the gap is direct is judged in the zone of the magnetic cell, which is twice as large as the crystal's primitive cell and folds its bands.", "Spin–orbit coupling, which is left out, splits a partly filled f shell, and may change this gap markedly.", "The remaining notes are on the crystal's structure and ground state.", "A partly filled 5f shell has several states in r²SCAN, and a calculation can end in one that is up to 0.1 eV per atom above the lowest, with another gap and another ranking of the magnetic orders.", "r²SCAN puts the filled 5f levels of plutonium too high and the empty ones too low, so the real gap may be much wider than r²SCAN's.", "r²SCAN can choose the wrong magnetic order, or give one to a crystal that really has none."], "caution": "The crystal's structure or ground state is in some doubt; see the notes after the results.", "values": {"band_gap_eV": 1.45, "gap_type": "direct", "least_direct_gap_eV": 1.45, "band_gap_with_spin_orbit_eV": null}, "structure": {"cell": {"a": 4.019, "b": 13.859, "c": 13.773}, "sites": [["K", "4c", 0, 0.1081, 0.25], ["Cu", "4c", 0, 0.8375, 0.25], ["Pu", "8f", 0, 0.3672, 0.0602], ["S", "4a", 0, 0, 0], ["S", "4c", 0, 0.4299, 0.25], ["S", "8f", 0, 0.2602, 0.6137]], "relaxed_in": "r²SCAN", "starting_structure": "a calculated one from the Alexandria database"}, "ground_state": {"method": "r²SCAN", "program": "dft", "energy_above_hull_meV_per_atom": 0, "band_gap_eV": 0.44, "band_gap_with_spin_orbit_eV": 0.36, "magnetic_order": "antiferromagnetic"}, "notes_on_the_results": {"notes": ["HSE06 with spin–orbit coupling isn't set up here for magnets. The change that the coupling makes in r²SCAN would leave a gap of 1.37 eV, but what it does to this partly filled shell there needn't hold in HSE06.", "The remaining notes are on the crystal's structure and ground state.", "The ground state's moments on plutonium are the spins alone, without the orbital moments that spin–orbit coupling brings. The real moments on plutonium, and their order, may be quite different, or they may vanish.", "The ground state's band edges weren't searched for again with spin–orbit coupling, so its gap with that may be too wide."]}, "run_times": {"this_property": ["HSE06 single point with band energies, 2 runs (32 atoms, 12 k-points, bands at 7 k-points, spin-polarised): 22 to 51 min each on 32 vCPUs (Intel Xeon).", "PBEsol+U single point, 2 runs (32 atoms, 4 k-points, spin-polarised): 78 to 86 s each on 4 vCPUs (Intel Xeon).", "PBEsol+U search for the lowest filling of the orbitals (32 atoms, 4 k-points, spin-polarised, light settings): 13 min on 4 vCPUs (Intel Xeon).", "Together these used 40 vCPU-hours."]}}